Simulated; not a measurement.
{"material": "amorphous Hf₉₄Zr₆ oxynitride with 45% N", "family": "amorphous high-κ oxides", "design": {"base": "Hf", "second": "Zr", "second_percent": 6, "third": null, "third_percent": 0, "fourth": null, "fourth_percent": 0, "nitrogen": 45}, "nominal_atomic_percent": {"Hf": 35.71, "N": 27.91, "O": 34.11, "Zr": 2.28}, "method": "One cell of this glass, which learned potentials quenched from the melt and DFT then relaxed. One cell's values scatter about the glass's. Springs kept the hot anions from pairing. So fast a quench leaves more disorder than a real glass has, and the composition may really crystallise or unmix. VASP then calculated the cells in r²SCAN+rVV10 at one k-point, without spin. A cell counts as relaxed if no force is over 0.15 eV/Å. A learned potential proposes how the ions follow a strain or a field, and directions in which it slides are pinned. That can leave one cell's modulus a fifth too high. The moduli are Voigt's averages, an upper bound. Neighbours are counted within 1.32 times the cation's usual distance to its three nearest anions, and their means are over the cations. The mean bond length averages each kind of bond's median. The formation energy is from the elements' crystals and molecules, whose runs had their own cutoff and k-meshes, with no correction. The electrons' responses are plain r²SCAN's. The spectrum is of independent electrons on a finer mesh, with the empty bands raised by HSE06's shift. Tauc's line is fitted where α is 30,000 to 200,000 per cm, and no gap is given where it ends well below the cells' lowest transitions. The index is at 633 nm, from ε∞ in a finite field, with that spectrum's dispersion.", "check_against_measurements": {"summary": "Against measurements on dense films and bulk glasses of oxides and oxynitrides, this method's mean error, and its root-mean-square error in a change, were: density 1% low and 5% (45 cases); Young's modulus 18% low and 21% (29 cases); index 1% high and 3% (34 cases); dielectric constant κ 3% low and 37% (76 cases); Tauc gap 13% low and 23% (31 cases, and 1 with no value). Over amorphous materials of all sorts, they were 1% high and 2% for 50 bond lengths, and 1% high and 13% for 53 coordination numbers. No formation energy or thermal conductivity was compared.", "properties": {"density": {"bar": "met", "least_change_taken_as_resolved": "12%"}, "Young's modulus": {"bar": "missed, with an error in a change of 21% (23% among films), against a bar of 11% and 64% for predicting no change", "least_change_taken_as_resolved": "26%"}, "refractive index": {"bar": "missed, with an error in a change of 4.1% among films, against a bar of 3.5% and 19% for predicting no change", "least_change_taken_as_resolved": "7%"}, "dielectric constant κ": {"bar": "missed, with an error in a change of 37% (45% among films), against a bar of 15% and 90% for predicting no change", "least_change_taken_as_resolved": "57%"}, "Tauc gap": {"bar": "missed, with an error in a change of 23%, against a bar of 9% and 39% for predicting no change", "least_change_taken_as_resolved": "26%"}, "mean bond length": {"bar": "missed, with an error in a change of 2.7% among films, against a bar of 2% and 22% for predicting no change", "least_change_taken_as_resolved": "4%"}, "mean coordination number": {"bar": "missed, with an error in a change of 13% (15% among films), against a bar of 10% and 69% for predicting no change", "least_change_taken_as_resolved": "17%"}}}, "atoms_in_the_cell": {"Hf": 35, "N": 28, "O": 34, "Zr": 3}, "density_g_per_cm3": 9.818, "youngs_modulus_gpa": 190.473, "mean_coordination": 6.105, "mean_bond_length_angstrom": 2.14, "formation_energy_ev_per_atom": -2.82, "static_dielectric_constant": 24.454, "refractive_index": 2.459, "tauc_gap_ev": 3.386, "bulk_modulus_gpa": 164.493, "shear_modulus_gpa": 72.866, "electronic_dielectric_constant": 5.699, "hse06_gap_between_levels_at_gamma_ev": 3.722, "failures": [], "structure_from_the_learned_potential": {"cubic_cell_side_angstrom": 10.82, "positions_angstrom": {"Hf": [[6.685, 5.335, 1.443], [0.174, 2.828, 5.618], [9.353, 8.553, 4.471], [1.994, 7.566, 10.092], [4.205, 6.599, 7.358], [5.707, 0.675, 7.687], [1.332, 4.765, 8.091], [10.029, 2.375, 2.257], [8.977, 7.836, 1.321], [8.174, 10.519, 9.825], [2.822, 9.575, 7.672], [6.589, 6.701, 4.337], [2.629, 1.94, 8.528], [9.877, 5.064, 0.035], [7.491, 2.577, 0.06], [9.991, 7.763, 8.967], [1.483, 7.167, 5.183], [4.934, 1.923, 2.578], [2.152, 2.398, 0.883], [1.524, 5.315, 2.044], [5.677, 8.421, 10.296], [5.118, 10.141, 4.709], [8.78, 5.693, 6.309], [3.686, 7.737, 2.444], [10.524, 10.391, 7.432], [0.947, 10.323, 3.434], [5.696, 3.738, 6.552], [9.377, 5.337, 3.41], [4.03, 4.9, 10.273], [8.431, 2.716, 7.866], [3.071, 1.57, 5.553], [6.926, 5.632, 9.126], [0.086, 10.751, 0.277], [7.897, 0.666, 5.238], [3.335, 10.421, 10.806]], "N": [[5.885, 7.303, 8.311], [10.457, 6.223, 1.728], [3.624, 8.656, 9.373], [7.736, 4.974, 4.718], [7.262, 1.492, 9.132], [7.874, 6.841, 2.739], [7.813, 7.56, 5.657], [8.224, 6.326, 10.732], [1.823, 2.997, 6.876], [7.391, 9.285, 0.625], [2.514, 3.562, 9.778], [10.663, 3.706, 3.777], [9.043, 0.973, 0.733], [7.424, 4.444, 7.502], [3.005, 3.728, 2.251], [10.043, 9.374, 2.587], [6.529, 10.194, 6.252], [10.286, 6.547, 4.903], [2.513, 6.255, 3.638], [0.816, 1.066, 1.946], [0.317, 6.041, 9.506], [3.82, 1.249, 1.034], [6.09, 4.1, 10.623], [6.894, 2.045, 6.461], [2.779, 6.389, 0.795], [3.989, 10.749, 6.329], [8.861, 9.359, 8.233], [0.844, 8.708, 8.197]], "O": [[5.737, 3.809, 2.631], [2.446, 9.109, 3.122], [2.936, 6.082, 8.893], [8.973, 3.576, 9.717], [4.395, 2.355, 7.445], [5.008, 8.279, 4.014], [10.112, 0.507, 9.201], [0.409, 3.69, 0.958], [1.69, 0.915, 10.184], [7.65, 9.626, 3.867], [1.173, 1.145, 4.831], [4.924, 4.806, 8.292], [4.371, 3.082, 4.899], [1.674, 9.306, 0.406], [9.613, 1.635, 6.527], [4.999, 5.649, 5.645], [6.268, 0.798, 3.783], [3.159, 8.057, 6.362], [6.491, 1.372, 1.347], [4.502, 9.059, 1.064], [1.972, 5.802, 6.564], [8.918, 1.304, 3.551], [6.311, 9.877, 8.967], [0.621, 9.042, 5.082], [9.348, 10.127, 5.752], [9.978, 8.917, 10.613], [5.18, 6.195, 2.683], [5.498, 6.491, 0.048], [10.256, 4.276, 7.055], [8.488, 3.949, 1.622], [8.523, 6.71, 8.075], [3.928, 0.369, 8.969], [1.6, 0.412, 7.485], [3.742, 0.715, 3.824]], "Zr": [[7.768, 10.757, 2.175], [4.095, 4.712, 3.679], [7.24, 8.569, 7.328]]}}, "structure_relaxed_by_dft": {"cubic_cell_side_angstrom": 10.804, "positions_angstrom": {"Hf": [[6.682, 5.343, 1.438], [0.18, 2.848, 5.586], [9.334, 8.57, 4.489], [1.983, 7.515, 10.125], [4.196, 6.596, 7.331], [5.693, 0.677, 7.702], [1.342, 4.803, 8.016], [9.998, 2.354, 2.235], [8.992, 7.824, 1.334], [8.172, 10.501, 9.817], [2.806, 9.576, 7.675], [6.575, 6.705, 4.322], [2.636, 1.96, 8.511], [9.888, 5.044, 0.018], [7.467, 2.577, 0.066], [9.973, 7.772, 8.951], [1.534, 7.267, 5.095], [4.891, 1.928, 2.604], [2.149, 2.377, 0.884], [1.526, 5.244, 2.078], [5.659, 8.414, 10.286], [5.085, 10.096, 4.701], [8.78, 5.685, 6.296], [3.682, 7.669, 2.442], [10.514, 10.405, 7.38], [0.978, 10.301, 3.445], [5.698, 3.731, 6.544], [9.382, 5.339, 3.398], [4.041, 4.886, 10.232], [8.433, 2.706, 7.859], [3.055, 1.552, 5.547], [6.936, 5.632, 9.101], [0.102, 10.731, 0.249], [7.85, 0.685, 5.223], [3.33, 10.396, 10.795]], "N": [[5.874, 7.3, 8.292], [10.469, 6.22, 1.714], [3.603, 8.645, 9.377], [7.722, 4.967, 4.711], [7.256, 1.488, 9.127], [7.85, 6.811, 2.712], [7.811, 7.542, 5.639], [8.236, 6.332, 10.701], [1.838, 3.037, 6.843], [7.367, 9.28, 0.623], [2.504, 3.562, 9.774], [10.681, 3.727, 3.732], [9.026, 0.97, 0.73], [7.424, 4.442, 7.482], [2.991, 3.646, 2.302], [10.045, 9.352, 2.618], [6.48, 10.189, 6.246], [10.298, 6.584, 4.872], [2.541, 6.167, 3.628], [0.8, 1.039, 1.933], [0.334, 6.055, 9.485], [3.824, 1.233, 1.035], [6.086, 4.105, 10.592], [6.89, 2.037, 6.484], [2.799, 6.335, 0.805], [3.984, 10.751, 6.326], [8.86, 9.359, 8.218], [0.853, 8.723, 8.195]], "O": [[5.748, 3.807, 2.605], [2.347, 8.851, 3.357], [2.932, 6.087, 8.875], [8.958, 3.581, 9.694], [4.379, 2.359, 7.425], [4.991, 8.225, 4.018], [10.107, 0.529, 9.172], [0.409, 3.654, 0.945], [1.711, 0.895, 10.169], [7.601, 9.598, 3.853], [1.139, 1.158, 4.809], [4.918, 4.806, 8.253], [4.414, 3.0, 4.847], [1.685, 9.272, 0.492], [9.613, 1.65, 6.508], [4.993, 5.624, 5.617], [6.217, 0.784, 3.792], [3.196, 8.09, 6.338], [6.468, 1.395, 1.369], [4.479, 9.031, 1.098], [1.974, 5.884, 6.512], [8.883, 1.315, 3.545], [6.306, 9.863, 8.967], [0.555, 9.132, 5.177], [9.239, 10.124, 5.779], [9.95, 8.928, 10.604], [5.167, 6.179, 2.653], [5.503, 6.479, 0.031], [10.26, 4.294, 7.018], [8.492, 3.944, 1.602], [8.519, 6.712, 8.049], [3.921, 0.374, 8.958], [1.604, 0.455, 7.431], [3.664, 0.634, 3.798]], "Zr": [[7.721, 10.748, 2.17], [4.124, 4.685, 3.689], [7.237, 8.576, 7.296]]}}, "run_times": ["melt and quench on the learned potential PET-MAD-S 1.6 (with VASP's single points, to correct its pressure), 6 runs (100 atoms): 7,684 to 10,825 s each on 4 vCPUs (AMD EPYC).", "r²SCAN+rVV10 relaxation in VASP, 6 runs (100 atoms): 591 to 1,983 s each on 16 vCPUs (AMD EPYC, Intel Xeon).", "r²SCAN response to a field in VASP, 4 runs (100 atoms): 1,349 to 2,918 s each on 16 vCPUs (AMD EPYC, Intel Xeon).", "r²SCAN+rVV10 force constants in VASP, 4 runs (100 atoms): 606 to 1,204 s each on 16 vCPUs (Intel Xeon).", "r²SCAN+rVV10 elastic constants in VASP, 5 runs (100 atoms): 1,030 to 1,900 s each on 16 vCPUs (AMD EPYC, Intel Xeon).", "HSE06 levels in VASP, 4 runs (100 atoms): 208 to 482 s each on 16 vCPUs (AMD EPYC, Intel Xeon).", "r²SCAN optical spectrum in VASP, 4 runs (100 atoms): 585 to 1,104 s each on 16 vCPUs (AMD EPYC, Intel Xeon).", "r²SCAN+rVV10 elastic constants in VASP, with no result: 998 s on 16 vCPUs (Intel Xeon)."]}